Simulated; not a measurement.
{"formula": "Ba2Sr3Au2", "space_group": "C2/m", "property": "orbital make-up of the electronic states", "method": {"name": "r²SCAN, with Löwdin's projections of the states", "program": "our DFT code", "known_error": "In our tests on 61 crystals, our DFT code and VASP agreed within 0.05 eV on a centre and 1 point on a share nine times in ten, but another choice of orbitals often changes a share by 10 to 60% of itself, and typically moves a centre by 0.1 eV, or by 0.3 for an early metal's d and 0.7 for a metal's p."}, "notes": ["Our DFT code projects the states on free atoms' orbitals, made orthogonal by Löwdin's method, and our own script averages over energy, so counts and shares are approximate.", "A shell's centre is the mean energy of the middle 80% of its filled states, over all its element's atoms, and its marks are the means around their 10% and 90% points. Its count includes its share of the bonds, so a formally empty shell has one too.", "Energies are from the Fermi level, and states are counted down to −12 eV, or −17 for Ba 5p. A shell may have gaps between its marks, so its centre is a mean and needn't be a level. Weight in a distant band can pull a mark far out, and the centre too.", "Densities of states are of both spins, and are converged to about 5%, except beside narrow peaks and in dips. Those at the Fermi level are averaged over about 0.1 eV, so beside a steep edge they take in its tail.", "The rest of the states lies in shells that aren't named, such as most elements' outer s, or in no orbital, as between the atoms. Most metals' empty p shells aren't projected on, so their neighbours' counts and shares take in part of that weight.", "The empty d shells of Ba and Sr are projected on for the shares, and not for the counts.", "The d shells of Ba and Sr are wide enough to take in part of the neighbours' states, so their weight at the Fermi level can be too high.", "These states are calculated without spin–orbit coupling, which would split Au 5d and Ba 5p.", "The remaining notes are on the crystal's structure and ground state.", "r²SCAN can give a metal moments that are too large, or that the real one lacks, and can choose the wrong order."], "caution": "The crystal's structure or ground state is in some doubt; see the notes after the results.", "structure": {"cell": {"a": 14.618, "b": 4.353, "c": 10.779, "beta": 119.84}, "sites": [["Ba", "4i", 0.3229, 0, 0.2042], ["Sr", "2a", 0, 0, 0], ["Sr", "4i", 0.1206, 0, 0.424], ["Au", "4i", 0.3321, 0, 0.753]], "relaxed_in": "r²SCAN", "starting_structure": "a calculated one from the Alexandria database"}, "values": {"filled_shells": {"Ba 5p": {"electrons_per_atom": 6.0, "centre_eV": -14.54, "lower_mark_eV": -14.7, "upper_mark_eV": -14.4}, "Au 5d": {"electrons_per_atom": 9.9, "centre_eV": -4.68, "lower_mark_eV": -4.8, "upper_mark_eV": -4.6}}, "states_at_the_fermi_level_per_eV_per_atom": 0.71, "mean_states_per_eV_per_atom_in_ranges_from_the_fermi_level": {"−1.5 to 0 eV": 0.65, "−0.3 to 0 eV": 0.77, "0 to 0.3 eV": 0.78, "0 to 1.5 eV": 1.19}, "shares_at_the_fermi_level_percent": {"Sr 4d": 37, "Ba 5d": 36, "Au 5d": 1, "the rest": 27}, "states_at_the_fermi_level_per_eV_per_atom_of_its_element": {"Ba 5d": 0.88, "Sr 4d": 0.6, "Au 5d": 0.029}}, "ground_state": {"method": "r²SCAN", "program": "our DFT code", "energy_above_hull_meV_per_atom": 15, "magnetic_order": "ferromagnetic", "kind_of_order_is_decided_in_this_method": false}, "notes_on_the_results": {"notes": ["Within 1.5 eV of the Fermi level the density of states, per eV and atom and averaged over about 0.1 eV, is highest (1.40) at +0.45 eV. Within 1.5 eV of the Fermi level it is lowest (0.48) at −0.70 eV.", "The remaining notes are on the crystal's structure and ground state.", "The magnetic order is undecided, since no order with opposed spins was tried."]}, "run_times": {"this_property": ["Our DFT code, r²SCAN single point with density of states, 4 runs (7 atoms, 9×9×9 k-mesh, 16×16×16 k-mesh for the density of states, spin-polarised): 4.9 to 12 min each on 16 vCPUs (AMD EPYC), summing to 31 min.", "Of these, the runs added for the analysis of the shells (methods run: r²SCAN) used 3.9 vCPU-hours.", "Of these, the runs added for the analysis of the Fermi level (methods run: r²SCAN) used 4.4 vCPU-hours.", "A calculation may also rest on runs that weren't added for it."]}}